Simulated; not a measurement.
{"formula": "NbFeIrZn", "space_group": "F-43m", "property": "magnetic ground state among collinear orders", "method": {"name": "r²SCAN", "program": "dft", "known_error": "On metals of V to Ni other than oxides and halides in our tests, it told rightly whether a magnet has a net moment or is an antiferromagnet in 82 of 96, made strong magnets' net moments 14% too large on average, and gave moments to 13 of 22 that have no magnetic order. Its competing phases and elements may have used any of our builds. Put on one zero, their energies agreed within 0.13 meV per atom in nine of ten, but about one magnetic run in fifty ended in another state."}, "notes": ["The moments are spins alone, and a site's is that within a sphere whose radius is about 0.4 of its atom's shortest bond.", "The values with spin–orbit coupling rest on a further run, with no atom moved and the spins started along c. All the others leave it out.", "r²SCAN puts the magnetic metals Cr, Fe and Co too low in energy beside many of their compounds, so one that has been made can seem unstable, most of all where that element is among its competing phases.", "Plain r²SCAN's moments in the antiferromagnetic metals that we tested were about right where the measured ones are large, but 1 to 2 μB too high where those are about 2 μB or less. Plain r²SCAN also gives moments, small or large, to many metals that have no magnetic order."], "caution": "Some of these results are doubtful; see the notes after them.", "values": {"magnetic_order": "antiferromagnetic", "kind_of_order_is_decided_in_this_method": true, "net_moment_μB_per_formula_unit": 0.0, "site_moments_μB": {"Fe": [2.6, -2.6], "Ir": [0.2, -0.2]}, "with_spin_orbit": {"sizes_of_spin_moments_μB": {"Fe": 2.6, "Ir": 0.19}}, "without_it_on_the_same_k_points": {"sizes_of_spin_moments_μB": {"Fe": 2.6, "Ir": 0.2}}, "list_of_orders": [{"order": "the ground state's order (spins opposed in 2/3 of the Fe–Fe pairs at 4.33 Å and none at 6.12 Å)", "energy_meV_per_magnetic_atom": -198}, {"order": "spins opposed in 2/3 of the Fe–Fe pairs at 4.33 Å and 1/3 at 6.12 Å", "energy_meV_per_magnetic_atom": -191}, {"order": "spins opposed in half of the Fe–Fe pairs at 4.33 Å and all at 6.12 Å (2.1 μB on Fe)", "energy_meV_per_magnetic_atom": -135}, {"order": "parallel spins", "energy_meV_per_magnetic_atom": 0}]}, "structure": {"cell": {"a": 6.127}, "sites": [["Nb", "4a", 0, 0, 0], ["Fe", "4c", 0.25, 0.25, 0.25], ["Ir", "4d", 0.75, 0.75, 0.75], ["Zn", "4b", 0.5, 0.5, 0.5]], "relaxed_in": "r²SCAN", "starting_structure": "a calculated one from the Open Quantum Materials Database"}, "ground_state": {"method": "r²SCAN", "program": "dft", "energy_above_hull_meV_per_atom": 77}, "notes_on_the_results": {"notes": ["By their coarse meshes of k-points, the list's energies can be several meV off.", "Spins are opposed in 2/3 of the Fe–Fe pairs at 4.33 Å and in none at 6.13 Å. The spins form alternating (100) layers, 3.1 Å apart.", "This is the lowest state found from nine collinear starts. The list's distances and energies, per Fe, are from rougher runs with fewer k-points, on the structure relaxed from parallel spins. With the two compared states relaxed and with the full k-points, this state lies 204 meV per Fe below parallel spins. The list leaves out further states, from +7.5 up.", "In its magnetic order, a distortion strains the crystal by up to 1.1%, which is averaged out in the structure that is given."]}}